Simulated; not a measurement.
{"series": "the passivants of one O vacancy (at O76, a vacancy of O) in a stack of amorphous Al₂O₃ on amorphous InGaZnO₄, by the passivant", "what_changes": "the passivant", "about": "These values are gathered from the members' own records, and the series may have further members that aren't given here. A pair of members is compared in the methods that have both. The methods disagree on it if two put it in opposite orders, each by more than any stated margin, and it's otherwise too close to tell if one is within that margin. Signs are counted likewise. A percentage is null where the mean size is within the margin. Agreement between methods doesn't show that they're right.", "quantities": [{"quantity": "the binding energy against the free atoms or radicals, in eV, with the Fermi level at mid-gap in amorphous InGaZnO₄", "methods_and_checks": ["Plane-wave PAW DFT, with waves that fade out about a cutoff of 510 eV and end at 561, the one k-point (¼, ¼, ¼) and 0.01 eV of Gaussian smearing. The meta-GGA r²SCAN and the screened hybrid HSE06 each relaxed all the atoms, at a fixed lattice. The learned potential PET-MAD proposed the forms. Each defect is in its lowest held charge, and a group such as OH is whole unless a note says otherwise. A layer's band edges are calculated apart, in the same functional on a k-mesh, and lined up by the potential at its inner atoms. They are the bulk material's, and lack a thin layer's confinement, though a monolayer's are those of the lone sheet. A crystal's have r²SCAN's shift from spin–orbit coupling, which nothing else has, and a glass's lie in the tails of its bands. Against 10 measured activation energies of H₂'s reaction with dangling bonds and of the H's loss, with zero-point terms, HSE06 was 0.35 eV off on average (16% of their size). That missed our marks, but beat predicting no change between like cases. The others' mean misses were: HISS 0.36 eV (17%), r²SCAN 0.39 eV (18%). At the Si and Ge of a channel, its barriers counted from H₂ in the gas were on average 0.33 eV too low (21%), and its energies to free an H atom 0.48 eV too high (18%). Some of the measured barriers count from H₂ dissolved in the oxide, which could move that first error by 0.1 eV (6%) either way. Those are all in Si, SiGe, SiC or SiO₂, and no other material's, passivant's or step's energy was checked. r²SCAN's anharmonic X–H stretches were on average 2.6% from 12 measured ones, some of them on free surfaces. That failed our check, as it did no better between like cases than predicting no change. Against 10 measured levels of dangling bonds at Si and SiC under SiO₂, HSE06 was 0.58 eV off on average (28% of the gap). That failed our check, as it did no better between like cases than predicting no change. On Si its +1/0 levels were on average 0.31 eV too low (28%), and its 0/−1 levels 0.13 eV too high (12%). On SiC those of a C adatom over a second-layer C, which may not be the measured centre, were 2.01 eV too high (62%). Against 46 measured levels of main-group defects in bulk crystals, placed in the middle of such stacks' channels, HSE06 gave a value for 43, and was 0.13 eV off on average (7% of the gap). That missed our marks, but beat predicting no change between like cases. Against 24 measured levels of transition metals placed likewise, HSE06 was 0.18 eV off on average (13% of the gap). That passed our check. Against 9 measured levels in insulators, which are less surely assigned, HSE06 gave a value for 7, and was 0.54 eV off on average (8% of the insulator's calculated gap), mostly too low. That missed our marks, but beat predicting no change between like cases. Against 36 measured valence offsets at insulators, HSE06 was 0.73 eV off on average (36% of their size), mostly too low. That missed our marks, but beat predicting no change between like cases. HSE06's isotropic hyperfine couplings were a median of 22% from 9 measured ones. That missed our marks, but beat predicting no change between like cases. For amorphous Al₂O₃ on amorphous InGaZnO₄, the HSE06 barrier for holes from amorphous InGaZnO₄ into amorphous Al₂O₃, as a mean over its interfaces, is 1.21 eV (127%) under one laboratory's measurement, and has the opposite sign, so which side's band edge is the higher is probably wrong here."], "members": [{"member": "2 F", "note": "At mid-gap HSE06 has the charge +2 when bare, and 0 with the passivant. Bare: In r²SCAN charge +2 lies 2.48 eV lower, by its relaxation alone, once the defect has moved to a site nearby, which isn't counted here. Bare: In r²SCAN charge +1 lies 0.47 eV lower, by its relaxation alone, once the defect has moved to a site nearby, which isn't counted here. Bare: In charge +1 the atoms ended in different forms in HSE06 and r²SCAN, so part of their difference is one of structure. ", "HSE06": 7.08, "HISS": 7.13, "r²SCAN": 8.41}, {"member": "2 H", "note": "At mid-gap HSE06 has the charge +2 when bare, and +4 with the passivant. In HSE06's charge +4 the passivant has left the vacancy's neighbours, and bonds only to O93 and O77. The stack's own O93 lies within 1.2 Å of the vacant site, so that charge's energies and levels aren't those of an open vacancy. Bare: In r²SCAN charge +2 lies 2.48 eV lower, by its relaxation alone, once the defect has moved to a site nearby, which isn't counted here. Bare: In r²SCAN charge +1 lies 0.47 eV lower, by its relaxation alone, once the defect has moved to a site nearby, which isn't counted here. Bare: In charge +1 the atoms ended in different forms in HSE06 and r²SCAN, so part of their difference is one of structure. With the passivant: In HSE06 these atoms have left their sites in the clean stack, by up to 1.6 Å: in charge +4 and +2, O93. The energies and levels of such a charge include that rearrangement. With the passivant: In HSE06's charge +2 the stack has rebonded well beyond the defect, and an atom over 5 Å away has moved by over 1 Å. Its energy and levels include that rearrangement."}, {"member": "F", "note": "At mid-gap HSE06 has the charge +2 when bare, and +1 with the passivant. Bare: In r²SCAN charge +2 lies 2.48 eV lower, by its relaxation alone, once the defect has moved to a site nearby, which isn't counted here. Bare: In r²SCAN charge +1 lies 0.47 eV lower, by its relaxation alone, once the defect has moved to a site nearby, which isn't counted here. Bare: In charge +1 the atoms ended in different forms in HSE06 and r²SCAN, so part of their difference is one of structure. ", "HSE06": 4.24, "HISS": 4.19, "r²SCAN": 4.9}, {"member": "H", "note": "At mid-gap HSE06 has the charge +2 when bare, and +3 with the passivant. In HSE06's charge +3 the passivant has left the vacancy's neighbours, and bonds only to O80 and O87. The vacancy has itself moved or spread, so that charge's energies and levels include a rearrangement. In HSE06's charge +1 the passivant has left the vacancy's neighbours, and bonds only to O93. That charge's energies and levels are those of the open vacancy with the passivant beside it. This site's other passivants may count from the higher form, so their energies needn't compare with these. Bare: In HSE06's charge +2 the form given has rebonded, so that the defect left the site at which it was made, or spread into the glass. A level to a charge that stayed includes that rearrangement, which needn't be undone when the carrier returns. Bare: In r²SCAN charge +2 lies 1.07 eV lower, by its relaxation alone, once the defect has moved in another way, which isn't counted here. Bare: In r²SCAN charge +1 lies 0.47 eV lower, by its relaxation alone, once the defect has moved to a site nearby, which isn't counted here. Bare: In charge +1 the atoms ended in different forms in HSE06 and r²SCAN, so part of their difference is one of structure. With the passivant: In HSE06 these atoms have left their sites in the clean stack, by up to 2.0 Å: in charge +3, O93. The energies and levels of such a charge include that rearrangement.", "HSE06": 3.53, "HISS": 3.65, "r²SCAN": 3.24}, {"member": "N", "note": "At mid-gap HSE06 has the charge +2 when bare, and +4 with the passivant. Bare: In r²SCAN charge +2 lies 2.48 eV lower, by its relaxation alone, once the defect has moved to a site nearby, which isn't counted here. Bare: In r²SCAN charge +1 lies 0.47 eV lower, by its relaxation alone, once the defect has moved to a site nearby, which isn't counted here. Bare: In charge +1 the atoms ended in different forms in HSE06 and r²SCAN, so part of their difference is one of structure. With the passivant: In HSE06 these atoms have left their sites in the clean stack, by up to 2.6 Å: in charge +5, +4 and +3, In24, Zn45, Zn48, O93 and O128; in charge +2, Zn45, Zn48, O93 and O128; in charge +1, O93 and O128; in charge −1, O93. The energies and levels of such a charge include that rearrangement. With the passivant: In charge +3 the atoms ended in different forms in HSE06 and r²SCAN, so part of their difference is one of structure. With the passivant: In HSE06's charge +5, +4, +3, +2 and +1 the stack has rebonded well beyond the defect, and an atom over 5 Å away has moved by over 1 Å. Its energy and levels include that rearrangement. With the passivant: In HSE06 the far atoms' potential fits the model of charge +5, +4 and +3 poorly, so its correction is less sure. ", "HSE06": 5.1, "HISS": 5.03, "r²SCAN": 4.22}]}, {"quantity": "the energy that passivation takes up, in eV, with atoms exchanged with their elements and the Fermi level at mid-gap in amorphous InGaZnO₄", "methods_and_checks": ["Plane-wave PAW DFT, with waves that fade out about a cutoff of 510 eV and end at 561, the one k-point (¼, ¼, ¼) and 0.01 eV of Gaussian smearing. The meta-GGA r²SCAN and the screened hybrid HSE06 each relaxed all the atoms, at a fixed lattice. The learned potential PET-MAD proposed the forms. Each defect is in its lowest held charge, and a group such as OH is whole unless a note says otherwise. A layer's band edges are calculated apart, in the same functional on a k-mesh, and lined up by the potential at its inner atoms. They are the bulk material's, and lack a thin layer's confinement, though a monolayer's are those of the lone sheet. A crystal's have r²SCAN's shift from spin–orbit coupling, which nothing else has, and a glass's lie in the tails of its bands. Against 10 measured activation energies of H₂'s reaction with dangling bonds and of the H's loss, with zero-point terms, HSE06 was 0.35 eV off on average (16% of their size). That missed our marks, but beat predicting no change between like cases. The others' mean misses were: HISS 0.36 eV (17%), r²SCAN 0.39 eV (18%). At the Si and Ge of a channel, its barriers counted from H₂ in the gas were on average 0.33 eV too low (21%), and its energies to free an H atom 0.48 eV too high (18%). Some of the measured barriers count from H₂ dissolved in the oxide, which could move that first error by 0.1 eV (6%) either way. Those are all in Si, SiGe, SiC or SiO₂, and no other material's, passivant's or step's energy was checked. r²SCAN's anharmonic X–H stretches were on average 2.6% from 12 measured ones, some of them on free surfaces. That failed our check, as it did no better between like cases than predicting no change. Against 10 measured levels of dangling bonds at Si and SiC under SiO₂, HSE06 was 0.58 eV off on average (28% of the gap). That failed our check, as it did no better between like cases than predicting no change. On Si its +1/0 levels were on average 0.31 eV too low (28%), and its 0/−1 levels 0.13 eV too high (12%). On SiC those of a C adatom over a second-layer C, which may not be the measured centre, were 2.01 eV too high (62%). Against 46 measured levels of main-group defects in bulk crystals, placed in the middle of such stacks' channels, HSE06 gave a value for 43, and was 0.13 eV off on average (7% of the gap). That missed our marks, but beat predicting no change between like cases. Against 24 measured levels of transition metals placed likewise, HSE06 was 0.18 eV off on average (13% of the gap). That passed our check. Against 9 measured levels in insulators, which are less surely assigned, HSE06 gave a value for 7, and was 0.54 eV off on average (8% of the insulator's calculated gap), mostly too low. That missed our marks, but beat predicting no change between like cases. Against 36 measured valence offsets at insulators, HSE06 was 0.73 eV off on average (36% of their size), mostly too low. That missed our marks, but beat predicting no change between like cases. HSE06's isotropic hyperfine couplings were a median of 22% from 9 measured ones. That missed our marks, but beat predicting no change between like cases. For amorphous Al₂O₃ on amorphous InGaZnO₄, the HSE06 barrier for holes from amorphous InGaZnO₄ into amorphous Al₂O₃, as a mean over its interfaces, is 1.21 eV (127%) under one laboratory's measurement, and has the opposite sign, so which side's band edge is the higher is probably wrong here."], "members": [{"member": "2 F", "note": "At mid-gap HSE06 has the charge +2 when bare, and 0 with the passivant. Bare: In r²SCAN charge +2 lies 2.48 eV lower, by its relaxation alone, once the defect has moved to a site nearby, which isn't counted here. Bare: In r²SCAN charge +1 lies 0.47 eV lower, by its relaxation alone, once the defect has moved to a site nearby, which isn't counted here. Bare: In charge +1 the atoms ended in different forms in HSE06 and r²SCAN, so part of their difference is one of structure. ", "HSE06": -5.53, "HISS": -5.83, "r²SCAN": -6.7}, {"member": "2 H", "note": "At mid-gap HSE06 has the charge +2 when bare, and +4 with the passivant. In HSE06's charge +4 the passivant has left the vacancy's neighbours, and bonds only to O93 and O77. The stack's own O93 lies within 1.2 Å of the vacant site, so that charge's energies and levels aren't those of an open vacancy. Bare: In r²SCAN charge +2 lies 2.48 eV lower, by its relaxation alone, once the defect has moved to a site nearby, which isn't counted here. Bare: In r²SCAN charge +1 lies 0.47 eV lower, by its relaxation alone, once the defect has moved to a site nearby, which isn't counted here. Bare: In charge +1 the atoms ended in different forms in HSE06 and r²SCAN, so part of their difference is one of structure. With the passivant: In HSE06 these atoms have left their sites in the clean stack, by up to 1.6 Å: in charge +4 and +2, O93. The energies and levels of such a charge include that rearrangement. With the passivant: In HSE06's charge +2 the stack has rebonded well beyond the defect, and an atom over 5 Å away has moved by over 1 Å. Its energy and levels include that rearrangement."}, {"member": "F", "note": "At mid-gap HSE06 has the charge +2 when bare, and +1 with the passivant. Bare: In r²SCAN charge +2 lies 2.48 eV lower, by its relaxation alone, once the defect has moved to a site nearby, which isn't counted here. Bare: In r²SCAN charge +1 lies 0.47 eV lower, by its relaxation alone, once the defect has moved to a site nearby, which isn't counted here. Bare: In charge +1 the atoms ended in different forms in HSE06 and r²SCAN, so part of their difference is one of structure. ", "HSE06": -3.46, "HISS": -3.55, "r²SCAN": -4.05}, {"member": "H", "note": "At mid-gap HSE06 has the charge +2 when bare, and +3 with the passivant. In HSE06's charge +3 the passivant has left the vacancy's neighbours, and bonds only to O80 and O87. The vacancy has itself moved or spread, so that charge's energies and levels include a rearrangement. In HSE06's charge +1 the passivant has left the vacancy's neighbours, and bonds only to O93. That charge's energies and levels are those of the open vacancy with the passivant beside it. This site's other passivants may count from the higher form, so their energies needn't compare with these. Bare: In HSE06's charge +2 the form given has rebonded, so that the defect left the site at which it was made, or spread into the glass. A level to a charge that stayed includes that rearrangement, which needn't be undone when the carrier returns. Bare: In r²SCAN charge +2 lies 1.07 eV lower, by its relaxation alone, once the defect has moved in another way, which isn't counted here. Bare: In r²SCAN charge +1 lies 0.47 eV lower, by its relaxation alone, once the defect has moved to a site nearby, which isn't counted here. Bare: In charge +1 the atoms ended in different forms in HSE06 and r²SCAN, so part of their difference is one of structure. With the passivant: In HSE06 these atoms have left their sites in the clean stack, by up to 2.0 Å: in charge +3, O93. The energies and levels of such a charge include that rearrangement.", "HSE06": -1.27, "HISS": -1.39, "r²SCAN": -0.91}, {"member": "N", "note": "At mid-gap HSE06 has the charge +2 when bare, and +4 with the passivant. Bare: In r²SCAN charge +2 lies 2.48 eV lower, by its relaxation alone, once the defect has moved to a site nearby, which isn't counted here. Bare: In r²SCAN charge +1 lies 0.47 eV lower, by its relaxation alone, once the defect has moved to a site nearby, which isn't counted here. Bare: In charge +1 the atoms ended in different forms in HSE06 and r²SCAN, so part of their difference is one of structure. With the passivant: In HSE06 these atoms have left their sites in the clean stack, by up to 2.6 Å: in charge +5, +4 and +3, In24, Zn45, Zn48, O93 and O128; in charge +2, Zn45, Zn48, O93 and O128; in charge +1, O93 and O128; in charge −1, O93. The energies and levels of such a charge include that rearrangement. With the passivant: In charge +3 the atoms ended in different forms in HSE06 and r²SCAN, so part of their difference is one of structure. With the passivant: In HSE06's charge +5, +4, +3, +2 and +1 the stack has rebonded well beyond the defect, and an atom over 5 Å away has moved by over 1 Å. Its energy and levels include that rearrangement. With the passivant: In HSE06 the far atoms' potential fits the model of charge +5, +4 and +3 poorly, so its correction is less sure. ", "HSE06": -0.2, "r²SCAN": 0.57}]}, {"quantity": "the level +4/+2 with the passivant, in eV over the valence edge of amorphous InGaZnO₄", "methods_and_checks": ["Plane-wave PAW DFT, with waves that fade out about a cutoff of 510 eV and end at 561, the one k-point (¼, ¼, ¼) and 0.01 eV of Gaussian smearing. The meta-GGA r²SCAN and the screened hybrid HSE06 each relaxed all the atoms, at a fixed lattice. The learned potential PET-MAD proposed the forms. Each defect is in its lowest held charge, and a group such as OH is whole unless a note says otherwise. A layer's band edges are calculated apart, in the same functional on a k-mesh, and lined up by the potential at its inner atoms. They are the bulk material's, and lack a thin layer's confinement, though a monolayer's are those of the lone sheet. A crystal's have r²SCAN's shift from spin–orbit coupling, which nothing else has, and a glass's lie in the tails of its bands. Against 10 measured activation energies of H₂'s reaction with dangling bonds and of the H's loss, with zero-point terms, HSE06 was 0.35 eV off on average (16% of their size). That missed our marks, but beat predicting no change between like cases. The others' mean misses were: HISS 0.36 eV (17%), r²SCAN 0.39 eV (18%). At the Si and Ge of a channel, its barriers counted from H₂ in the gas were on average 0.33 eV too low (21%), and its energies to free an H atom 0.48 eV too high (18%). Some of the measured barriers count from H₂ dissolved in the oxide, which could move that first error by 0.1 eV (6%) either way. Those are all in Si, SiGe, SiC or SiO₂, and no other material's, passivant's or step's energy was checked. r²SCAN's anharmonic X–H stretches were on average 2.6% from 12 measured ones, some of them on free surfaces. That failed our check, as it did no better between like cases than predicting no change. Against 10 measured levels of dangling bonds at Si and SiC under SiO₂, HSE06 was 0.58 eV off on average (28% of the gap). That failed our check, as it did no better between like cases than predicting no change. On Si its +1/0 levels were on average 0.31 eV too low (28%), and its 0/−1 levels 0.13 eV too high (12%). On SiC those of a C adatom over a second-layer C, which may not be the measured centre, were 2.01 eV too high (62%). Against 46 measured levels of main-group defects in bulk crystals, placed in the middle of such stacks' channels, HSE06 gave a value for 43, and was 0.13 eV off on average (7% of the gap). That missed our marks, but beat predicting no change between like cases. Against 24 measured levels of transition metals placed likewise, HSE06 was 0.18 eV off on average (13% of the gap). That passed our check. Against 9 measured levels in insulators, which are less surely assigned, HSE06 gave a value for 7, and was 0.54 eV off on average (8% of the insulator's calculated gap), mostly too low. That missed our marks, but beat predicting no change between like cases. Against 36 measured valence offsets at insulators, HSE06 was 0.73 eV off on average (36% of their size), mostly too low. That missed our marks, but beat predicting no change between like cases. HSE06's isotropic hyperfine couplings were a median of 22% from 9 measured ones. That missed our marks, but beat predicting no change between like cases. For amorphous Al₂O₃ on amorphous InGaZnO₄, the HSE06 barrier for holes from amorphous InGaZnO₄ into amorphous Al₂O₃, as a mean over its interfaces, is 1.21 eV (127%) under one laboratory's measurement, and has the opposite sign, so which side's band edge is the higher is probably wrong here."], "members": [{"member": "2 H", "note": "In HSE06's charge +4 the passivant has left the vacancy's neighbours, and bonds only to O93 and O77. The stack's own O93 lies within 1.2 Å of the vacant site, so that charge's energies and levels aren't those of an open vacancy. Bare: In r²SCAN charge +2 lies 2.48 eV lower, by its relaxation alone, once the defect has moved to a site nearby, which isn't counted here. Bare: In r²SCAN charge +1 lies 0.47 eV lower, by its relaxation alone, once the defect has moved to a site nearby, which isn't counted here. Bare: In charge +1 the atoms ended in different forms in HSE06 and r²SCAN, so part of their difference is one of structure. With the passivant: In HSE06 these atoms have left their sites in the clean stack, by up to 1.6 Å: in charge +4 and +2, O93. The energies and levels of such a charge include that rearrangement. With the passivant: In HSE06's charge +2 the stack has rebonded well beyond the defect, and an atom over 5 Å away has moved by over 1 Å. Its energy and levels include that rearrangement."}, {"member": "N", "note": "Bare: In r²SCAN charge +2 lies 2.48 eV lower, by its relaxation alone, once the defect has moved to a site nearby, which isn't counted here. Bare: In r²SCAN charge +1 lies 0.47 eV lower, by its relaxation alone, once the defect has moved to a site nearby, which isn't counted here. Bare: In charge +1 the atoms ended in different forms in HSE06 and r²SCAN, so part of their difference is one of structure. With the passivant: In HSE06 these atoms have left their sites in the clean stack, by up to 2.6 Å: in charge +5, +4 and +3, In24, Zn45, Zn48, O93 and O128; in charge +2, Zn45, Zn48, O93 and O128; in charge +1, O93 and O128; in charge −1, O93. The energies and levels of such a charge include that rearrangement. With the passivant: In charge +3 the atoms ended in different forms in HSE06 and r²SCAN, so part of their difference is one of structure. With the passivant: In HSE06's charge +5, +4, +3, +2 and +1 the stack has rebonded well beyond the defect, and an atom over 5 Å away has moved by over 1 Å. Its energy and levels include that rearrangement. With the passivant: In HSE06 the far atoms' potential fits the model of charge +5, +4 and +3 poorly, so its correction is less sure. ", "HSE06": 1.75, "HISS": 2.26, "TASK": 0.56, "r²SCAN": 0.79}]}]}